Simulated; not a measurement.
{"formula": "BaRu2As2", "space_group": "I4/mmm", "property": "vacancy", "of": {"defect": "As vacancy", "charge": 0}, "method": {"name": "r²SCAN supercell, relaxed in a fixed cell", "program": "dft", "known_error": "In 25 pure metals the vacancy's energy was 0.3 eV from the measured one on average and up to 1.1 eV off; no alloy or metallic compound was checked, and of magnetic compounds only two oxides, whose O vacancies were 0.3 and 0.9 eV too high."}, "notes": ["It is in a supercell of 50 atoms that repeats every 9.3 Å.", "In the compound the chemical potential of As is at most its element's, and wherever it is lower, the vacancy costs less by as much."], "structure": {"cell": {"a": 4.163, "c": 12.396}, "sites": [["Ba", "2a", 0, 0, 0], ["Ru", "4d", 0, 0.5, 0.25], ["As", "4e", 0, 0, 0.349]], "relaxed_in": "r²SCAN", "starting_structure": "a calculated one from the Materials Project"}, "values": {"formation_energy_with_its_atom_put_in_its_element_eV": 4.61, "the_same_with_no_atom_moved_eV": 4.98, "element_as": "black As (space group Cmce, not its usual form)", "change_of_net_moment_muB": 0.0}, "ground_state": {"method": "r²SCAN", "program": "dft", "energy_above_hull_meV_per_atom": 0, "magnetic_order": "none"}, "notes_on_the_results": {"notes": ["Relaxing moves the nearest atoms: 4 Ru by between 0.53 Å inwards and 0.01 Å outwards. The only distance that shortens by 0.4 Å or more, to under 3.6 Å, is Ru–Ru, from 4.16 to 3.59 Å.", "One Ba lies 6.8 Å away, about as far as the supercell reaches, yet its bond to one As, which is 4.2 Å from the defect, goes from 3.49 to 3.61 Å. So the distortion may be that of the defect and its copies together, and a lone one's may differ. A learned potential (PET-OMat) gave DFT its first guess. It also pushed the atoms around this vacancy to look for other minima, and the lowest that it reached in that way led DFT to the same energy as another starting structure. From the undistorted crystal, DFT reached the same energy."]}, "run_times": {"this_property": ["The learned potential PET-OMat, relaxations of a supercell with a vacancy (49 atoms, 1 defect position): 33 s on 16 vCPUs (AMD EPYC).", "r²SCAN relaxation in a fixed cell, 4 runs (18 k-points): from 91 s (50 atoms, 5 steps) to 4.4 min (49 atoms, 16 steps) on 16 vCPUs (Intel Xeon), summing to 10 min.", "r²SCAN single point, 9 runs: from 43 s (5 atoms, 1,750 k-points) to 12 min (49 atoms, 175 k-points) on 16 vCPUs, summing to 37 min.", "r²SCAN single point (5 atoms, 180 k-points): 18 s on 4 vCPUs (Intel Xeon).", "Together these used 13 vCPU-hours.", "Its runs, timed or not, include those on the perfect crystal, but not any shared ones behind its element's energy."]}}